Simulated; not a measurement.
{"formula": "Nb5W4Fe", "space_group": "P4/mmm", "property": "orbital make-up of the electronic states", "method": {"name": "r²SCAN, with Löwdin's projections of the states", "program": "our DFT code", "known_error": "In our tests on 61 crystals, our DFT code and VASP agreed within 0.05 eV on a centre and 1 point on a share nine times in ten, but another choice of orbitals often changes a share by 10 to 60% of itself, and typically moves a centre by 0.1 eV, or by 0.3 for an early metal's d and 0.7 for a metal's p."}, "notes": ["Our DFT code projects the states on free atoms' orbitals, made orthogonal by Löwdin's method, and our own script averages over energy, so counts and shares are approximate.", "A shell's centre is the mean energy of the middle 80% of its filled states, over all its element's atoms, and its marks are the means around their 10% and 90% points. Its count includes its share of the bonds, so a formally empty shell has one too.", "Energies are from the Fermi level, and states are counted down to −12 eV, or −17 for Nb 4d and W 5d. A shell may have gaps between its marks, so its centre is a mean and needn't be a level. Weight in a distant band can pull a mark far out, and the centre too.", "Densities of states are of both spins, and are converged to about 5%, except beside narrow peaks and in dips. Those at the Fermi level are averaged over about 0.1 eV, so beside a steep edge they take in its tail.", "The rest of the states lies in shells that aren't named, such as most elements' outer s, or in no orbital, as between the atoms. Most metals' empty p shells aren't projected on, so their neighbours' counts and shares take in part of that weight.", "These states are calculated without spin–orbit coupling, which would split W 5d.", "The remaining notes are on the crystal's structure and ground state.", "r²SCAN puts the magnetic metals Cr, Fe and Co too low in energy beside many of their compounds, so one that has been made can seem unstable, most of all where that element is among its competing phases.", "r²SCAN can give a metal moments that are too large, or that the real one lacks, and can choose the wrong order."], "structure": {"cell": {"a": 3.213, "c": 15.934}, "sites": [["Nb", "1a", 0, 0, 0], ["Nb", "2g", 0, 0, 0.2038], ["Nb", "2g", 0, 0, 0.4052], ["W", "2h", 0.5, 0.5, 0.1014], ["W", "2h", 0.5, 0.5, 0.3052], ["Fe", "1d", 0.5, 0.5, 0.5]], "relaxed_in": "r²SCAN", "starting_structure": "a guess, made by putting other elements into a known structure and scaling its cell"}, "values": {"filled_shells": {"Nb 4d": {"electrons_per_atom": 4.3, "centre_eV": -2.27, "lower_mark_eV": -4.3, "upper_mark_eV": -0.6}, "W 5d": {"electrons_per_atom": 4.9, "centre_eV": -2.1, "lower_mark_eV": -4.0, "upper_mark_eV": -0.6}, "Fe 3d": {"electrons_per_atom": 6.7, "centre_eV": -2.25, "lower_mark_eV": -3.7, "upper_mark_eV": -0.7}}, "states_at_the_fermi_level_per_eV_per_atom": 0.59, "mean_states_per_eV_per_atom_in_ranges_from_the_fermi_level": {"−1.5 to 0 eV": 1.19, "−0.3 to 0 eV": 0.67, "0 to 0.3 eV": 0.66, "0 to 1.5 eV": 0.54}, "shares_at_the_fermi_level_percent": {"Nb 4d": 40, "W 5d": 32, "Fe 3d": 10, "the rest": 18}, "states_at_the_fermi_level_per_eV_per_atom_of_its_element": {"Nb 4d": 0.47, "W 5d": 0.47, "Fe 3d": 0.57}}, "ground_state": {"method": "r²SCAN", "program": "our DFT code", "energy_above_hull_meV_per_atom": 47, "magnetic_order": "antiferromagnetic"}, "notes_on_the_results": {"notes": ["Within 1.5 eV of the Fermi level the density of states, per eV and atom and averaged over about 0.1 eV, is highest (1.64) at −0.90 eV. Within 1.5 eV of the Fermi level it is lowest (0.41) at +0.95 eV."]}, "run_times": {"this_property": ["Our DFT code, r²SCAN single point with density of states (20 atoms, 363 k-points, 1,200-point k-mesh for the density of states, spin-polarised): 94 s on 16 vCPUs (AMD EPYC)."]}}